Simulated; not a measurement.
{"formula": "Sr2Zn4InGe3", "space_group": "P-4m2", "property": "surface energy and work function", "of": {"face": "(0 0 1)", "terminations": ["half a plane of Zn, with Sr at 1.28 Å beneath it as cut", "half a plane of Zn, with InGe at 1.58 Å beneath it as cut"]}, "method": {"name": "r²SCAN on a slab", "program": "dft", "known_error": "In our r²SCAN tests, work functions were 0.2 eV too low on average and up to 0.7 (37 faces of 16 crystals), and five elements' mean surface energies within 21% of measurement; compounds' are untested."}, "notes": ["The surface stress is rough: in our test on one face of a metal, it went from 0.8 to 1.9 N/m with the mesh and the thickness.", "The cut leaves half of one plane on each side, and a face that ends in a whole plane can have very different values.", "The cut breaks 10.4 Sr–Ge (3.60 Å), 10.4 Sr–In (3.60 Å), 10.4 Sr–Zn (3.35 Å), 7.8 Zn–Ge (2.47 to 2.70 Å) and 5.2 Zn–In (2.70 Å) bonds per nm², for the two new faces together.", "The slab's two sides differ, so its energy and stress are their means, and any pair of numbers is in the order of the terminations.", "The slab is bare and stoichiometric. A learned potential (PET-OMat) chose its cut and starting positions, from which r²SCAN relaxed it, with its middle held. A reconstruction may have been missed, and no other thickness was tried."], "caution": "Some of these results are doubtful; see the notes after them.", "structure": {"cell": {"a": 4.375, "c": 10.95}, "sites": [["Sr", "2g", 0, 0.5, 0.2384], ["Zn", "1a", 0, 0, 0], ["Zn", "1b", 0.5, 0.5, 0], ["Zn", "2g", 0, 0.5, 0.6446], ["In", "1c", 0.5, 0.5, 0.5], ["Ge", "1d", 0, 0, 0.5], ["Ge", "2g", 0, 0.5, 0.8706]], "relaxed_in": "r²SCAN", "starting_structure": "a calculated one from the Alexandria database", "slab": {"atoms": 20, "thickness_A": 10.9, "surface_cell": {"a": 4.38, "b": 8.75, "gamma": 90.0}}}, "values": {"mean_surface_energy_J_per_m2": 0.95, "work_function_eV": [3.62, 4.22], "mean_tensile_surface_stress_averaged_over_directions_N_per_m": 1.1, "outer_atoms_move_out_from_slab_middle_A": [{"Zn": 0.27}, {"Zn": -0.87}]}, "ground_state": {"method": "r²SCAN", "program": "dft", "energy_above_hull_meV_per_atom": 2, "magnetic_order": "none"}, "notes_on_the_results": {"notes": ["Relaxing moves In atoms by up to 1.0 Å, so the values are of a face that has rearranged, and may no longer end as it was cut.", "Another cut of this face gives 0.98 J/m², as the mean of its two sides."]}, "run_times": {"this_property": ["The learned potential PET-OMat, first guess at the structure, which DFT may not use (10 atoms): 8 s on 4 vCPUs (Intel Xeon).", "The learned potential PET-OMat, screening and relaxations of candidate slabs, 3 runs (at most 112 atoms): from 23 s (1 face) to 7.9 min (13 faces) on 16 vCPUs, summing to 8.8 min.", "r²SCAN relaxation in a fixed cell, 4 runs (cell with vacuum): from 31 s (10 atoms, 81 k-points, 5 steps) to 3.5 min (30 atoms, 36 k-points, 5 steps) on 16 vCPUs (Intel Xeon), summing to 7.3 min.", "r²SCAN single point, 7 runs: from 33 s (10 atoms, 1,014 k-points) to 2.9 min (40 atoms, 45 k-points, cell with vacuum) on 16 vCPUs (Intel Xeon), summing to 9.4 min.", "r²SCAN single point (10 atoms, 169 k-points, cell with vacuum): 2.0 min on 4 vCPUs (Intel Xeon).", "Together these used 6.9 vCPU-hours.", "These runs were for 4 cuts of its faces together."]}}